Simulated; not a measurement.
{"material": "amorphous Zn₄₉In₃₉Al₁₂ oxide", "nominal_atomic_percent": {"Al": 5.32, "In": 17.29, "O": 55.65, "Zn": 21.73}, "how_its_cells_were_made": "The learned potential PET-MAD-S 1.6 cooled 6 melts of about 99 atoms (starting temperature 2900 to 3400 K) at 63 to 75 K/ps, with its pressure corrected to DFT's, to 45% of their starting temperature, and then to 300 K in a few ps. VASP, in r²SCAN+rVV10 without spin, then relaxed each glass's atoms and volume at 0 K. Springs kept the hot anions from pairing. So fast a quench leaves more disorder than a real glass has, and the composition may really crystallise or unmix.", "cells": 6, "density": {"method": "The volume that VASP's r²SCAN+rVV10 gave after the learned potential's quench.", "known_error": "It was 4% from the measured density (root mean square) in 45 oxide glasses and dense films.", "g_per_cm3": 5.8}, "thermal_conductivity": {"method": "Calculated by the harmonic theory of Allen and Feldman, in r²SCAN+rVV10 without spin, by our plane-wave PAW DFT code. That relaxed each cell's atoms again at its volume, to 0.003 eV/Å, and found its force constants by perturbation theory, at 500 eV and Γ. They were interpolated to 4×4×4 wavevectors, with the long-ranged forces of the Born charges. A mode's diffusivity sums its couplings to the others by the heat flux, and we gave that sum's delta function a Gaussian's standard deviation of 0.98 to 1.1 meV, which is four spacings of the lower half of the modes. The modes have Bose–Einstein statistics, and the structure is frozen at every temperature. Anharmonicity, the long free paths of sound waves, any electrons' heat and a film's interfaces are left out.", "known_error": "It usually reads low, and it failed its check on films. For about 55 bulk oxide glasses at room temperature, it gave a median 0.8 of the measured value, and 0.65 to 1.1 for eight in ten. About a quarter of those were measured as diffusivities, which we multiplied by our own heat capacities. For 19 oxide and nitride films the median was 0.8 too, but that range was 0.5 to 1.6, and it predicted the changes between one laboratory's films no better than assuming none. In–Zn and In–Ga–Zn oxides read 0.45 to 0.75, and no oxide of Hf or Zr could be checked. Other temperatures are nearly unchecked, and the cold values can be much lower still, as Si₃N₄'s was at 100 K.", "numerical_tests": "In tests on three to fourteen oxide cells each, other k-points, a higher cutoff or HSE06 moved the value at 300 K by under 2%. Twice the atoms moved Al₂O₃'s by 2%, and SiO₂'s by −1 ± 8%. VASP's force constants, with our own sum, agreed within 3% in two cells.", "at_300_k_w_per_m_k": 0.731, "its_standard_error_over_the_cells": 0.02, "by_cell_at_300_k_w_per_m_k": {"1": 0.716, "2": 0.685, "3": 0.792, "4": 0.713, "5": 0.763, "6": 0.717}, "thermal_diffusivity_at_300_k_mm2_per_s": 0.287, "by_temperature_w_per_m_k": {"100 K": 0.421, "150 K": 0.546, "200 K": 0.632, "250 K": 0.691, "300 K": 0.731, "400 K": 0.779, "500 K": 0.805, "600 K": 0.82}}, "minimum_thermal_conductivity": {"method": "Cahill and Pohl's formula, for comparison, with the speeds of sound from Voigt's averages of VASP's r²SCAN+rVV10 elastic constants. For those a learned potential proposed how the ions follow a strain.", "known_error": "For about 75 oxides and nitrides, the value at 300 K was a median 1.0 times the measured one, and 0.7 to 1.6 for eight in ten. Such cells' Young's moduli average about a fifth under the measured ones, so the speeds are probably a tenth low.", "longitudinal_and_transverse_speeds_km_per_s": [5.12, 2.56], "at_300_k_w_per_m_k": 0.93, "at_high_temperature_w_per_m_k": 1.0}, "thermodynamics": {"method": "Our harmonic sums over the same r²SCAN+rVV10 modes of our DFT code, at constant volume.", "known_error": "They weren't checked against measurements. They leave out anharmonicity, expansion, the glass transition and the configurational entropy.", "heat_capacity_j_per_g_k": {"100 K": 0.201, "150 K": 0.288, "200 K": 0.355, "250 K": 0.404, "300 K": 0.439, "400 K": 0.483, "500 K": 0.508, "600 K": 0.523}, "vibrational_entropy_at_300_k_j_per_k_and_mole_of_atoms": 22.1, "zero_point_energy_mev_per_atom": 62.4}, "vibrations": {"method": "Our sums over the same harmonic r²SCAN+rVV10 modes and Allen–Feldman diffusivities of our DFT code, with the cells pooled. A participation ratio is 1 where all atoms share a mode's energy equally.", "known_error": "They weren't checked against measurements. In four cells of various glasses, VASP's wavenumbers agreed within about 5 cm⁻¹ (root mean square). So small a cell describes the lowest band poorly, and overstates a localised mode's participation ratio.", "columns": ["per cent of the modes", "their mean diffusivity in mm²/s", "per cent of the conductivity at 300 K", "their mean participation ratio at Γ", "per cent of the infrared intensity at Γ, by the Born charges of every cell"], "by_wavenumber_per_cm": {"0 to 50": [1.9, 0.768, 6.5, 0.13, 0.2], "50 to 100": [10.0, 0.427, 18.8, 0.28, 1.3], "100 to 150": [12.7, 0.368, 20.2, 0.32, 2.1], "150 to 200": [9.8, 0.337, 13.9, 0.36, 3.5], "200 to 250": [7.8, 0.253, 8.1, 0.35, 4.5], "250 to 300": [6.8, 0.181, 4.7, 0.33, 7.0], "300 to 350": [6.4, 0.191, 4.5, 0.28, 9.1], "350 to 400": [6.9, 0.213, 5.0, 0.28, 15.2], "400 to 450": [6.7, 0.234, 5.0, 0.28, 15.1], "450 to 500": [6.5, 0.248, 4.7, 0.28, 11.8], "500 to 550": [6.2, 0.222, 3.7, 0.25, 7.7], "550 to 600": [5.7, 0.187, 2.6, 0.2, 6.6], "600 to 650": [4.8, 0.127, 1.4, 0.15, 3.3], "650 to 700": [3.3, 0.092, 0.6, 0.09, 3.2], "700 to 750": [1.9, 0.059, 0.2, 0.07, 2.7], "750 to 800": [1.2, 0.06, 0.1, 0.06, 2.9], "800 to 850": [0.9, 0.047, 0.1, 0.04, 2.0], "850 to 900": [0.5, 0.039, 0.0, 0.03, 1.4], "900 to 950": [0.1, 0.037, 0.0, 0.02, 0.2]}}, "dielectric_response": {"method": "Perturbation theory in r²SCAN+rVV10 by our DFT code, on a shifted 2×2×2 mesh, with the ions' part from the harmonic modes at Γ. One soft mode can dominate that part in a cell, so these are medians over every cell.", "known_error": "These weren't themselves checked against measurements. In 356 oxide cells both constants were a median 2% above those of a method in VASP, whose static constant erred by about 25% against measured oxides. That one was 1.6 to 1.8 times too high for five of nine films with much La or Zr, and only 0.4 to 0.6 of the four highest measured constants, those of Nb₂O₅, SrTa₂O₆, LaLuO₃ and a bismuth borate.", "electronic_dielectric_constant": 4.13, "static_dielectric_constant": 13.1, "mean_born_charges_e": {"Al": 2.71, "In": 3.17, "O": -2.06, "Zn": 2.09}}, "run_times": ["r²SCAN+rVV10 relaxation, perturbation theory with a field and Allen–Feldman sums in our DFT code, 6 runs (97 to 104 atoms): 515 to 724 s each on 16 vCPUs (AMD EPYC)."]}